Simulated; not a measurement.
{"formula": "BiIn2Se4", "space_group": "P4/nnc", "property": "point defect", "of": {"defect": "I on Se's site"}, "method": {"name": "HSE06 supercell at one k-point, with the atoms held where r²SCAN+rVV10 left them after a search in PBEsol, and corrected for its size", "program": "VASP 6.6.1, with our DFT code for the band gap and the permittivities, and pydefect 0.10.1 for the correction"}, "notes": ["Charges from +1 to −1 were calculated, in a supercell of 56 atoms whose images lie 11.1 Å apart. There, at one mean-value k-point, away from Γ, VASP relaxed twelve defect structures with PBEsol, and then, with r²SCAN+rVV10, the best at each charge that the defect held. A relaxation stops, often at its first step in the second functional, once it is predicted to gain under 4 meV more in the first or 8 meV in the second, and that gain is counted. One that runs out of steps may have up to 50 meV left. The size correction (after Kumagai and Oba) uses a static permittivity of 10.6 to 19.8 by axis.", "Only the nearest neighbours are listed, so longer bonds may be left out.", "The remaining notes are on the crystal's structure and ground state.", "Without spin–orbit coupling, the gap in r²SCAN+rVV10 of a compound of Pb, Bi or Po can be far wider than the real one, as it is in PbTe and Bi₂Te₃.", "With spin–orbit coupling a gap in r²SCAN+rVV10 is usually too narrow, so it needn't be nearer the real one than the gap without."], "caution": "Some of these results are doubtful; see the notes after them.", "values": {"host_band_gap_eV": 2.29, "stable_charges": null, "transition_levels": [{"charges": "+1/-1", "above_valence_band_eV": null, "below_conduction_band_eV": null}]}, "structure": {"origin_choice": 2, "cell": {"a": 7.837, "c": 13.611}, "sites": [["Bi", "4e", 0.25, 0.25, 0.1322], ["In", "4c", 0.25, 0.75, 0.75], ["In", "4d", 0.25, 0.75, 0], ["Se", "16k", 0.064, 0.5789, 0.1257]], "relaxed_in": "r²SCAN+rVV10", "starting_structure": "a guess, made by putting other elements into another crystal's structure, and relaxing or resizing it with learned potentials"}, "ground_state": {"method": "r²SCAN+rVV10", "program": "our DFT code", "energy_above_hull_meV_per_atom": 0, "magnetic_order": "none"}, "notes_on_the_results": {"notes": ["VASP then ran HSE06 on four of the defect's structures and on the perfect cell, with the atoms held. Those are the states that were stable in r²SCAN or might become so, and the hybrid hasn't tested any other charge. The valence-band top is the perfect cell's highest level, moved by r²SCAN's step from its k-point to the true top, and the gap of 2.3 eV is HSE06's by our DFT code. These values leave out spin–orbit coupling, which narrows the ground state's gap by 0.46 eV.", "As the Fermi level rises through the gap, the defect's charge seems to go from +1 to −1. (+1/−1) isn't settled: at a charge of 0, the study in r²SCAN, with self-interaction taken out, traps its electron, and the hybrid binds it less than that study does, and by under 0.6 eV if at all, on a structure from that study. Whatever that state's energy, the charges +1 and −1 cross 1.89 eV above the valence-band top and 0.41 eV below the conduction-band bottom, so the donor level is at least that deep. The charge of −1 may not be stable at all, since the state at a charge of 0 may lie lower.", "Counting from the valence-band top, the study from r²SCAN+rVV10's energies, in the same gap, has (+1/−1) at 1.84 eV.", "At a charge of +1, it has 2 In at 2.92 Å and 1 Bi at 3.34 Å, where Se had 2 In at 2.61 Å and 1 Bi at 2.96 Å. At a charge of −1, it has 2 In at 2.84 to 3.24 Å and 1 Se at 3.41 Å, where Se had 2 In at 2.61 Å and 1 Bi at 2.96 Å (of which 1 Bi is now 3.47 Å away), and lies 1.0 Å off the site, and one In atom has moved 0.8 Å off its site.", "These further numbers aren't settled. A state at a charge of 0 isn't counted, since a carrier is bound less than in r²SCAN with its self-interaction taken out. If it is counted, then by HSE06's own states, at +1, 0 and −1, the metastable (+1/0) lies 0.23 eV below the conduction-band bottom.", "The remaining notes are on the crystal's structure and ground state.", "The ground state's band edges weren't searched for again with spin–orbit coupling, so its gap with that may be too wide."], "on_the_method": {"known_error": "Twenty donors' levels were 0.13 eV from measured ones on average, but the eight deeper than 0.1 eV were 0.3 off and the worst 1.2."}}, "run_times": {"this_property": ["Our DFT code, r²SCAN single point (28 atoms, 18 k-points): 26 s on 4 vCPUs (AMD EPYC).", "Our DFT code, r²SCAN single point (28 atoms, 75 k-points): 13 s on 16 vCPUs (AMD EPYC).", "Our DFT code, r²SCAN single point with band energies, 3 runs (28 atoms, 18 k-points): from 14 s (bands at 16 k-points) to 36 s (bands at 17 k-points) on 16 vCPUs (AMD EPYC), summing to 68 s.", "Our DFT code, HSE06 single point with band energies (28 atoms, 18 k-points, bands at 2 k-points): 4.2 min on 32 vCPUs (AMD EPYC).", "Our DFT code, r²SCAN single point with band energies (28 atoms, 32 k-points, bands at 4 k-points): 14 s on 16 vCPUs (AMD EPYC).", "Our DFT code, r²SCAN DFPT Γ-point phonons, permittivity and Born charges with their ground state (28 atoms, 16 k-points, further k-points of its own for the field's response): 2.0 min on 16 vCPUs (AMD EPYC).", "pydefect, finite-size charge corrections, 31 runs: 2 to 4 s each on 4 vCPUs, summing to 89 s.", "Its runs, timed or not, include those on the perfect crystal, and the semilocal search for the defect's structures."]}}